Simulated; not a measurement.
{"step": "H in the O vacancy + H on a nearby anion → the vacancy + H₂, in a cell of charge +2", "site": "a vacancy of O", "place": "6.7 Å into the amorphous InGaZn₄O₇ from interface 1, amorphous InGaZn₄O₇ under amorphous HfO₂", "stack": "amorphous HfO₂ on amorphous InGaZn₄O₇", "series": ["the reactions of one O vacancy (at O86, a vacancy of O) in a stack of amorphous HfO₂ on amorphous InGaZn₄O₇, by the reagent", "the step H in the O vacancy + H on a nearby anion → the vacancy + H₂, in a cell of charge +2, at the O vacancy of amorphous InGaZn₄O₇ in a stack of amorphous HfO₂ on amorphous InGaZn₄O₇, by its depth at interface 1, amorphous InGaZn₄O₇ under amorphous HfO₂"], "model": "The clean cell has 263 atoms and is 11.0 × 11.0 Å in the plane. It repeats 14 Å of amorphous InGaZn₄O₇ and 12 Å of amorphous HfO₂, with no vacuum. The periodic stack has 14 Å of amorphous InGaZn₄O₇ and 12 Å of amorphous HfO₂, with two abrupt interfaces and no hydrogen. Both glasses were melted and quenched together, with walls to keep their cations from mixing, on the learned potential NEP89, and then annealed on the learned potential PET-MAD, while a restraint kept the layers from polarising along the normal. This one was chosen from 10 that r²SCAN relaxed, by their energies, gaps, built-in fields and odd coordinations. r²SCAN aged it by keeping whichever of 560 local disturbances lowered it, and relaxed its atoms and its period at a fixed area. It is one model of many possible local structures.", "method": "Plane-wave PAW DFT in our DFT code, with waves that fade out about a cutoff of 510 eV and end at 561, the one k-point (¼, ¼, ¼) and 0.01 eV of Gaussian smearing. A model of springs sketched routes for this step, with its possible partners and the sides from which they meet. A learned potential followed those, and proposed 4 routes. The meta-GGA r²SCAN took a single point at each one's top, and relaxed the ends of each, with all atoms free in a fixed lattice. It ran a climbing-image nudged elastic band of five inner images on 1 of them. The screened hybrid HSE06 then relaxed that route's ends and band again. The values in the double range-separated hybrid HISS are single points on HSE06's structures. A charge's periodic images are removed by this study's own solution of Komsa and Pasquarello's model for layered dielectrics. A band edge is the bulk's in the same functional, lined up by the potential in its layer. Every functional's start, top and end were solved with a search for lower electronic states. This is one step at one site of one model, and another mechanism can be lower. The energies have no vibrations, tunnelling or temperature.", "known_errors": "Against 10 measured activation energies of H₂'s reaction with dangling bonds and of the H's loss, with zero-point terms, HSE06 was 0.35 eV off on average (16% of their size). That missed our marks, but beat predicting no change between like cases. The others' mean misses were: HISS 0.36 eV (17%), r²SCAN 0.39 eV (18%). At the Si and Ge of a channel, its barriers counted from H₂ in the gas were on average 0.33 eV too low (21%), and its energies to free an H atom 0.48 eV too high (18%). Some of the measured barriers count from H₂ dissolved in the oxide, which could move that first error by 0.1 eV (6%) either way. Those are all in Si, SiGe, SiC or SiO₂, and no other material's, passivant's or step's energy was checked. In 162 cases drawn at random, a wider search from another seed found a top over 0.1 eV lower in r²SCAN for 11, by up to 1.05 eV (65% of its barrier). In 124 cases, VASP's r²SCAN barrier on the same structures differed by 0.01 eV on average (0.9%).", "notes": ["In r²SCAN the program warned that an end may lie above its minimum, which would make the barrier from it too low.", "In r²SCAN an atom over 5 Å away moves by over 0.4 Å between the ends, so the energies may include a change in the stack itself.", "In r²SCAN another route's start, with the reactants placed otherwise, lies 0.34 eV under this one's, so the barrier from there is that much higher.", "The two paths differ in whether Hf164–O233 and Zn59–O122 change, so some of the functionals' spread may come from that."], "conventions": "The reaction energy is the end's less the start's. Each is this route's own local minimum, with the reactants or the products side by side, and their lowest form can lie well under it. Atoms keep their numbers in the clean stack, but for added ones and the site's own H, which follow those, and z runs across the layers. Each near atom is given in one periodic image, so a bond may cross the cell's edge. An IAO charge is an atom's charge in our DFT code's intrinsic atomic orbitals. This thin cell's gap is wider than the bulk's, so it can hold a carrier on atoms that it would leave in a thick layer.", "bonds_in_HSE06": {"broken": ["Ga11–H264", "Zn47–O100", "O74–H265", "Hf164–O233"], "formed": ["Ga11–O100", "H264–H265"]}, "barrier_eV": {"HSE06": 0.55, "HISS": 0.63, "r²SCAN": 0.41}, "reverse_barrier_eV": {"HSE06": 0.4, "HISS": 0.5, "r²SCAN": 0.37}, "reaction_energy_eV": {"HSE06": 0.15, "HISS": 0.13, "r²SCAN": 0.04}, "agreement_of_the_functionals": {"spread_of_the_barrier": "0.22 eV, or 40% of HSE06's barrier", "all_give_the_reaction_energy_one_sign": true}, "paths": {"HSE06": {"distance_along_it_angstrom": [0.0, 0.47, 0.95, 1.39, 2.01, 2.74, 3.31], "uncorrected_energy_eV": [0.0, 0.08, 0.25, 0.57, 0.29, 0.18, 0.17], "lengths_angstrom": {"Ga8–H264": [2.37, 2.39, 2.5, 2.63, 2.68, 3.19, 3.38], "Ga11–O100": [2.92, 2.72, 2.36, 2.15, 2.02, 1.98, 1.97], "Ga11–H264": [1.6, 1.6, 1.61, 1.77, 2.08, 2.2, 2.25], "Zn47–O100": [2.18, 2.47, 2.85, 3.02, 3.16, 3.25, 3.27], "Zn49–H264": [2.49, 2.66, 2.8, 2.81, 3.02, 3.19, 3.25], "O74–H265": [0.98, 0.99, 1.01, 1.34, 1.92, 2.1, 2.13], "Hf164–O233": [2.54, 2.57, 2.58, 2.58, 2.59, 2.65, 2.87], "H264–H265": [1.46, 1.38, 1.26, 0.89, 0.76, 0.75, 0.75]}}, "r²SCAN": {"distance_along_it_angstrom": [0.0, 0.89, 1.46, 2.21, 2.76, 3.36, 3.84], "uncorrected_energy_eV": [0.0, -0.02, 0.08, 0.46, 0.24, 0.12, 0.09], "lengths_angstrom": {"Ga8–H264": [2.4, 2.39, 2.43, 2.64, 2.67, 3.05, 3.37], "Ga11–O100": [2.95, 2.94, 2.68, 2.16, 2.04, 1.99, 1.98], "Ga11–H264": [1.6, 1.6, 1.59, 1.76, 2.03, 2.19, 2.24], "Zn47–O100": [2.15, 2.17, 2.51, 3.0, 3.13, 3.22, 3.26], "Zn49–H264": [2.44, 2.47, 2.66, 2.78, 2.94, 3.1, 3.22], "Zn59–O122": [3.11, 2.28, 2.24, 2.25, 2.25, 2.26, 2.27], "O74–H265": [0.99, 0.99, 1.01, 1.34, 1.85, 2.1, 2.15], "H264–H265": [1.45, 1.44, 1.33, 0.89, 0.76, 0.75, 0.75]}}}, "hydrogen's_vibrations_in_r²SCAN": {"moving_atoms_with_all_others_held": ["H264", "H265"], "harmonic_modes_per_cm": {"start": [730, 795, 906, 1045, 1767, 3129], "top": [316, 480, 953, 1222, 1372, 2266], "end": [355, 410, 536, 661, 764, 4243]}, "note": "The top's unstable mode needs atoms that are held here, so it isn't among these, and the top's zero-point term keeps a mode too many.", "zero_point_energy_to_add_eV": {"barrier": {"H": -0.109, "D": -0.077}, "reverse_barrier": {"H": -0.022, "D": -0.016}, "reaction_energy": {"H": -0.087, "D": -0.062}}}, "rates": {"about": "Estimates as (kT/h) exp(−barrier/kT), with any zero-point term above, and with no entropy or tunnelling. They are for atoms that already lie as at that end, so the supply of a reactant isn't in them. A barrier under 0.15 eV has none, nor has a path with no top between its ends, or an end that is held or that lies over a dip. The isotope ratio is from the harmonic partition functions of the modes above. An error of 0.1 eV is a factor of 18 at 125 °C, and of 6 at 400 °C.", "forward at 125 °C": {"log10_per_second": {"HSE06": 7.3, "HISS": 6.3, "r²SCAN": 9.1}, "spread_in_decades": 2.8, "rate_over_that_with_D_for_every_moving_H": 2.1}, "forward at 400 °C": {"log10_per_second": {"HSE06": 9.8, "HISS": 9.2, "r²SCAN": 10.9}, "spread_in_decades": 1.7, "rate_over_that_with_D_for_every_moving_H": 1.5}, "reverse at 125 °C": {"log10_per_second": {"HSE06": 8.1, "HISS": 6.9, "r²SCAN": 8.5}, "spread_in_decades": 1.6, "rate_over_that_with_D_for_every_moving_H": 1.5}, "reverse at 400 °C": {"log10_per_second": {"HSE06": 10.3, "HISS": 9.6, "r²SCAN": 10.5}, "spread_in_decades": 0.9, "rate_over_that_with_D_for_every_moving_H": 1.4}}, "electrons_in_HSE06": {"gap of amorphous InGaZn₄O₇, eV": 2.47, "start": {"iao_charges": {"H264": -0.24, "H265": 0.35, "Ga8": 0.97, "Ga11": 0.81, "Zn49": 1.52, "O74": -0.92}}, "top": {"iao_charges": {"H264": -0.16, "H265": 0.2, "Ga8": 0.98, "Ga11": 0.94, "Zn49": 1.51, "O74": -1.04}}, "end": {"iao_charges": {"H264": 0.03, "H265": 0.0, "Ga8": 0.98, "Ga11": 1.01, "Zn49": 1.51, "O74": -1.15}}}, "ends_in_HSE06": {"start": [{"atom": "H264", "bonds_angstrom": {"Ga11": 1.605}}, {"atom": "H265", "bonds_angstrom": {"O74": 0.983}}, {"atom": "Ga8", "bonds_angstrom": {"O106": 1.817, "O89": 1.822, "O107": 1.893, "O221": 1.909}, "bond_angles_degrees": [89.7, 98.8, 100.4, 118.5, 120.4, 128.5]}, {"atom": "Ga11", "bonds_angstrom": {"H264": 1.605, "O76": 1.795, "O98": 1.819, "O143": 1.849}, "bond_angles_degrees": [101.0, 103.2, 110.3, 110.4, 116.0, 116.6]}, {"atom": "Zn49", "bonds_angstrom": {"O123": 1.929, "O102": 1.956, "O100": 2.035, "O74": 2.078}, "bond_angles_degrees": [88.6, 97.1, 99.6, 112.0, 121.7, 130.9]}, {"atom": "O74", "bonds_angstrom": {"H265": 0.983, "Ga10": 1.971, "Zn65": 2.071, "Zn49": 2.078}, "bond_angles_degrees": [86.7, 99.1, 99.3, 103.8, 124.8, 128.8]}], "end": [{"atom": "H264", "bonds_angstrom": {"H265": 0.75}}, {"atom": "H265", "bonds_angstrom": {"H264": 0.75}}, {"atom": "Ga8", "bonds_angstrom": {"O106": 1.811, "O89": 1.812, "O107": 1.879, "O221": 1.896}, "bond_angles_degrees": [91.6, 101.0, 101.0, 115.9, 121.8, 126.3]}, {"atom": "Ga11", "bonds_angstrom": {"O76": 1.806, "O98": 1.815, "O143": 1.825, "O100": 1.971}, "bond_angles_degrees": [85.9, 91.5, 97.3, 104.1, 138.7, 151.9]}, {"atom": "Zn49", "bonds_angstrom": {"O74": 1.916, "O123": 1.964, "O102": 2.018, "O100": 2.062}, "bond_angles_degrees": [93.4, 100.0, 100.1, 116.5, 120.3, 121.3]}, {"atom": "O74", "bonds_angstrom": {"Ga10": 1.833, "Zn49": 1.916, "Zn65": 1.92}, "bond_angles_degrees": [104.8, 123.6, 128.8]}]}, "near_atoms_in_HSE06_angstrom": {"start": {"H265": [-0.16, -0.1, -0.27], "H264": [1.07, 0.1, 0.47], "O74": [-0.75, -0.73, -0.75], "Zn49": [0.31, -2.25, 0.2], "Ga11": [1.14, 0.46, 2.04], "Ga10": [-2.5, 0.04, -0.27], "Zn65": [0.11, -0.63, -2.63], "O100": [2.05, -2.2, 1.25], "Zn63": [-0.52, 2.48, -1.27], "O89": [1.29, 2.43, -0.36], "O109": [-2.46, -0.28, 1.49], "O216": [-2.31, 1.88, -0.59], "O221": [2.13, -0.3, -2.13], "Ga8": [2.48, 1.24, -1.06], "O98": [-0.01, -0.59, 2.97], "O215": [-0.12, 1.28, -2.86], "O76": [0.56, 2.1, 2.49], "O123": [-0.79, -3.23, 1.44], "Zn62": [-1.89, 0.86, 3.13], "Ga4": [3.54, -1.03, 1.1], "O143": [2.93, 0.28, 2.43], "O106": [3.8, 0.6, 0.01], "Zn39": [1.52, 3.36, 1.4], "O102": [1.0, -3.79, -0.79], "In21": [0.8, -2.51, 3.05], "O222": [0.01, -2.39, -3.29], "Zn23": [1.88, 1.17, -3.71], "O107": [2.88, 2.47, -2.44], "Zn66": [1.95, 4.12, -1.48], "Zn35": [0.64, 2.12, 4.44], "Zn47": [2.91, -3.87, 0.14], "In19": [-0.7, -5.07, -0.05], "O233": [1.2, -2.22, 11.26], "Hf164": [-0.82, -1.0, 12.2]}, "top, those over 0.1 Å from the start": {"H265": [0.0, 0.0, 0.0], "H264": [0.56, 0.53, 0.45], "Zn49": [0.2, -2.24, 0.14], "Ga11": [1.16, 0.3, 2.11], "O100": [1.73, -1.6, 1.29], "O98": [-0.14, -0.57, 3.04], "O76": [0.6, 2.0, 2.49], "O143": [2.98, 0.38, 2.43], "O102": [1.08, -3.78, -0.72], "In21": [0.68, -2.51, 3.04], "Zn47": [3.03, -3.98, -0.05]}, "end, those over 0.1 Å from the start": {"H265": [-0.19, 0.37, 0.43], "H264": [-0.22, 1.0, 0.83], "O74": [-0.98, -1.01, -0.99], "Zn49": [0.13, -2.15, 0.09], "Ga11": [1.3, 0.26, 2.32], "Ga10": [-2.43, -0.1, -0.33], "O100": [1.65, -1.34, 1.22], "O89": [1.33, 2.33, -0.36], "O109": [-2.53, -0.34, 1.46], "O98": [-0.11, -0.55, 3.13], "O76": [0.73, 1.96, 2.51], "O143": [3.11, 0.37, 2.51], "Zn39": [1.57, 3.27, 1.39], "O102": [1.08, -3.74, -0.7], "In21": [0.62, -2.52, 3.01], "O222": [0.1, -2.44, -3.35], "Zn47": [3.03, -4.01, -0.07], "O233": [1.42, -2.39, 11.25]}}, "run_times": ["r²SCAN relaxation in our DFT code (263 atoms): 108 s on 16 vCPUs (AMD EPYC).", "r²SCAN single point with a search for lower states in our DFT code, 4 runs (263 to 264 atoms): 173 to 273 s each on 32 vCPUs (AMD EPYC, Intel Xeon).", "sketches of the reaction's routes from a model of springs: 5 s on 2 vCPUs (AMD EPYC).", "searches for saddles and their ends with a learned potential, and not DFT (264 atoms): 72 s on one shared H100.", "r²SCAN single point in our DFT code, 4 runs (264 atoms): 81 to 136 s each on 16 vCPUs (AMD EPYC, Intel Xeon).", "r²SCAN relaxation of a reaction's end in our DFT code, 8 runs (264 atoms): 182 to 560 s each on 16 vCPUs (AMD EPYC, Intel Xeon).", "r²SCAN elastic band in our DFT code (264 atoms): 2,106 s on 32 vCPUs (Intel Xeon).", "HSE06 relaxation in our DFT code (263 atoms): 42 s on one H200.", "HSE06 single point with a search for lower states in our DFT code (263 atoms): 1,211 s on 32 vCPUs (AMD EPYC).", "HSE06 relaxation of a reaction's end in our DFT code, 2 runs (264 atoms): 34 to 42 s each on one H200.", "HSE06 elastic band in our DFT code (264 atoms): 133 s on one H200.", "HSE06 single point with a search for lower states in our DFT code, 3 runs (264 atoms): 59 to 63 s each on one H200.", "HISS single point with a search for lower states in our DFT code, 3 runs (264 atoms): 81 to 88 s each on one H200.", "HISS single point with a search for lower states in our DFT code (263 atoms): 1,617 s on 32 vCPUs (AMD EPYC).", "r²SCAN displacements of hydrogen in our DFT code, 3 runs (264 atoms): 489 to 718 s each on 16 vCPUs (AMD EPYC, Intel Xeon)."]}